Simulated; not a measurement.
{"formula": "La3Sn2", "space_group": "P4/mbm", "property": "Bader charges", "method": {"name": "r²SCAN, with Bader's analysis of the density", "program": "our DFT code", "known_error": "In our tests on over 100 crystals, our DFT code's and VASP's mean charges of an element differed by 0.01 e in the median, and by about 0.3 e at most, in perchlorates, where our DFT code's match a calculation with all the electrons."}, "notes": ["Sites are numbered by element in the order of the structure's list, and are given only where an element's atoms differ by 0.05 e or more.", "A Bader charge is not an oxidation state: in a salt it's usually smaller, and in an alloy it also counts how the atoms share the space.", "Our own script averages the atoms' charges, and gives any maximum of the density on a bond between two like atoms of a non-metal or metalloid to those atoms.", "Electrons between the atoms, as in an electride, count as an atom's unless the density has a maximum there.", "The values leave out spin–orbit coupling.", "The remaining notes are on the crystal's structure and ground state.", "r²SCAN can give a metal moments that are too large, or that the real one lacks, and can choose the wrong order."], "caution": "The crystal's structure or ground state is in some doubt; see the notes after the results.", "values": {"mean_charges_e": {"La": 1.08, "Sn": -1.62}, "charges_of_unlike_sites_e": {"La1": 0.83, "La2": 1.21}, "mean_basin_volumes_Å3": {"La": 29.8, "Sn": 39.7}}, "structure": {"cell": {"a": 8.524, "c": 4.644}, "sites": [["La", "2a", 0, 0, 0], ["La", "4h", 0.1717, 0.6717, 0.5], ["Sn", "4g", 0.3755, 0.8755, 0]], "relaxed_in": "r²SCAN", "starting_structure": "a calculated one from the Alexandria database"}, "ground_state": {"method": "r²SCAN", "program": "our DFT code", "energy_above_hull_meV_per_atom": 42, "magnetic_order": "ferromagnetic"}, "notes_on_the_results": {"notes": ["The remaining notes are on the crystal's structure and ground state.", "In its magnetic order, a distortion strains the crystal by up to 0.4% and shifts atoms by up to 0.03 Å, which is averaged out in the structure that is given."]}, "run_times": {"this_property": ["Our DFT code, r²SCAN single point with Bader charges (10 atoms, 270 k-points, spin-polarised): 27 min on 16 vCPUs (Intel Xeon)."]}}